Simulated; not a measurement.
{"series": "CH2C(C)CH2* + O* → CH2C(C)CH* + OH*, on the clean faces of conductors", "what_changes": "the face", "about": "These values are gathered from the members' own records, and the series may have further members that aren't given here. A pair of members is compared in the methods that have both. The methods disagree on it if two put it in opposite orders, each by more than any stated margin, and it's otherwise too close to tell if one is within that margin. Signs are counted likewise. A percentage is null where the mean size is within the margin. Agreement between methods doesn't show that they're right.", "quantities": [{"quantity": "the reaction's energy, in eV", "methods_and_checks": ["Plane-wave PAW DFT. rev-vdW-DF2 made the structures and vibrations, from starts that learned potentials proposed, and r²SCAN+rVV10, optB88-vdW and RPBE are single points on those structures. optB88-vdW is close kin to rev-vdW-DF2, so their agreement shows little, and RPBE has no dispersion, so it binds large fragments too weakly. A star marks what is adsorbed. Each fragment is alone in its cell on a clean face, where a film that grows is crowded and rough. Energies are electronic, with no zero-point energy unless they say so. Against 9 binding energies of H, O and small molecules on Ru, Rh and Ir, derived from measurements, the mean absolute error was 0.33 eV (29% of the mean size) in rev-vdW-DF2, 0.49 (43%) in r²SCAN+rVV10, 0.33 (29%) in optB88-vdW and 0.29 (25%) in RPBE. In rev-vdW-DF2, all of them were too strong. RPBE's error is mostly that of NH₃ and two alkanes, which it binds too weakly or not at all. In rev-vdW-DF2, 7 differences between them of over 0.2 eV (0.61 on average) were 25% off, and 100% had the right sign. So rev-vdW-DF2 missed our pass mark (0.2 eV and 25%, with differences under 50% off and 85% right in sign). Trends between faces are barely tested. No measured case had a halogen, a precursor or a large ligand, or was on Mo or a compound."], "members": [{"member": "Mo(111)", "rev-vdW-DF2": 0.22, "r²SCAN+rVV10": 0.12, "optB88-vdW": 0.27, "RPBE": 0.13}, {"member": "Ru(0001)", "rev-vdW-DF2": 0.83, "r²SCAN+rVV10": 0.87, "optB88-vdW": 0.91, "RPBE": 0.86}, {"member": "Ru(10-11)", "rev-vdW-DF2": 0.44, "r²SCAN+rVV10": 0.39, "optB88-vdW": 0.53, "RPBE": 0.61}, {"member": "Ru(10-15)", "rev-vdW-DF2": 0.97, "r²SCAN+rVV10": 0.99, "optB88-vdW": 1.0, "RPBE": 0.95}], "agreement": {"margin": 0.05, "all methods but RPBE": {"on_each_member's_sign": {"agree": 4, "disagree": 0}, "on_each_pair's_order": {"agree": 6, "disagree": 0}}, "all methods": {"on_each_member's_sign": {"agree": 4, "disagree": 0}, "on_each_pair's_order": {"agree": 6, "disagree": 0}}, "r²SCAN+rVV10 against rev-vdW-DF2": {"on_each_member's_sign": {"agree": 4, "disagree": 0}, "on_each_pair's_order": {"agree": 6, "disagree": 0}, "mean_difference": -0.0225, "mean_absolute_difference_as_percent_of_the_mean_size": 8.5, "mean_absolute_difference_in_changes_between_members_as_percent_of_their_mean_size": 18.6}, "optB88-vdW against rev-vdW-DF2": {"on_each_member's_sign": {"agree": 4, "disagree": 0}, "on_each_pair's_order": {"agree": 6, "disagree": 0}, "mean_difference": 0.0625, "mean_absolute_difference_as_percent_of_the_mean_size": 10.2, "mean_absolute_difference_in_changes_between_members_as_percent_of_their_mean_size": 8.0}, "RPBE against rev-vdW-DF2": {"on_each_member's_sign": {"agree": 4, "disagree": 0}, "on_each_pair's_order": {"agree": 6, "disagree": 0}, "mean_difference": 0.0225, "mean_absolute_difference_as_percent_of_the_mean_size": 12.6, "mean_absolute_difference_in_changes_between_members_as_percent_of_their_mean_size": 31.4}}}, {"quantity": "the barrier, as the rise from the reactants to the highest of them, the top and the products, in eV", "methods_and_checks": ["Plane-wave PAW DFT. rev-vdW-DF2 made the structures and vibrations, from starts that learned potentials proposed, and r²SCAN+rVV10, optB88-vdW and RPBE are single points on those structures. optB88-vdW is close kin to rev-vdW-DF2, so their agreement shows little, and RPBE has no dispersion, so it binds large fragments too weakly. A star marks what is adsorbed. Each fragment is alone in its cell on a clean face, where a film that grows is crowded and rough. Energies are electronic, with no zero-point energy unless they say so. Against 15 barriers of small molecules on Ru, Rh, Ir and NiAl, derived from measurements (three are those of functionals that match molecular beams, one of them RPBE), the mean absolute error was 0.41 eV (46% of the mean size) in rev-vdW-DF2, 0.50 (55%) in r²SCAN+rVV10, 0.35 (39%) in optB88-vdW and 0.16 (18%) in RPBE. On average rev-vdW-DF2 put the 7 from the gas 0.56 eV (77%) too low, the 5 splittings on the surface 0.29 eV (31%) too low and the 3 recombinations 0.28 eV (22%) too high. In rev-vdW-DF2, 29 differences between them of over 0.2 eV (0.87 on average) were 58% off, and 86% had the right sign. So rev-vdW-DF2 missed our pass mark (0.2 eV and 25%, with differences under 50% off and 85% right in sign). RPBE met it. Trends between faces are barely tested. No measured case had a halogen, a precursor or a large ligand, or was on Mo or a silicide."], "members": [{"member": "Mo(111)", "rev-vdW-DF2": 0.92, "r²SCAN+rVV10": 0.94, "optB88-vdW": 0.94, "RPBE": 0.8}, {"member": "Ru(0001)", "rev-vdW-DF2": 1.7, "r²SCAN+rVV10": 1.84, "optB88-vdW": 1.76, "RPBE": 1.72}, {"member": "Ru(10-11)", "rev-vdW-DF2": 1.59, "r²SCAN+rVV10": 1.66, "optB88-vdW": 1.69, "RPBE": 1.75}, {"member": "Ru(10-15)", "rev-vdW-DF2": 1.98, "r²SCAN+rVV10": 2.08, "optB88-vdW": 2.02, "RPBE": 2.14}], "agreement": {"margin": 0.05, "all methods but RPBE": {"on_each_member's_sign": {"agree": 4, "disagree": 0}, "on_each_pair's_order": {"agree": 6, "disagree": 0}}, "all methods": {"on_each_member's_sign": {"agree": 4, "disagree": 0}, "on_each_pair's_order": {"agree": 5, "disagree": 0, "too_close_to_tell": 1}}, "r²SCAN+rVV10 against rev-vdW-DF2": {"on_each_member's_sign": {"agree": 4, "disagree": 0}, "on_each_pair's_order": {"agree": 6, "disagree": 0}, "mean_difference": 0.0825, "mean_absolute_difference_as_percent_of_the_mean_size": 5.3, "mean_absolute_difference_in_changes_between_members_as_percent_of_their_mean_size": 11.9}, "optB88-vdW against rev-vdW-DF2": {"on_each_member's_sign": {"agree": 4, "disagree": 0}, "on_each_pair's_order": {"agree": 6, "disagree": 0}, "mean_difference": 0.055, "mean_absolute_difference_as_percent_of_the_mean_size": 3.6, "mean_absolute_difference_in_changes_between_members_as_percent_of_their_mean_size": 7.9}, "RPBE against rev-vdW-DF2": {"on_each_member's_sign": {"agree": 4, "disagree": 0}, "on_each_pair's_order": {"agree": 5, "disagree": 0, "too_close_to_tell": 1}, "mean_difference": 0.055, "mean_absolute_difference_as_percent_of_the_mean_size": 7.4, "mean_absolute_difference_in_changes_between_members_as_percent_of_their_mean_size": 29.8}}}]}